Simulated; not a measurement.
{"formula": "Ba7In2Se6F8", "space_group": "C2/m", "property": "spin–orbit splittings at the band edges", "method": {"name": "r²SCAN with spin–orbit coupling", "program": "dft", "known_error": "In our tests on 11 semiconductors with no atom heavier than tellurium, r²SCAN's split-off energies were typically 5% under the measured ones (in Carrier and Wei, arXiv:cond-mat/0403409), while its gaps are usually too narrow, and its spin splittings have had only one test against measurement (Sakano et al., arXiv:1205.3005)."}, "notes": ["The bands, and so the gap, were made self-consistent with spin–orbit coupling, with no atom moved.", "The crystal has an inversion, which with time reversal keeps every level twofold, so no band's spins are split.", "The remaining notes are on the crystal's structure and ground state.", "The gap in r²SCAN is typically 20 to 30% too narrow, by our tests."], "values": {"r²SCAN_gap_without_the_coupling_eV": 1.7, "r²SCAN_gap_with_the_coupling_eV": 1.66, "valence_top_at": "Γ", "conduction_bottom_at": "Γ", "valence_spin_splitting_meV": 0, "valence_spin_splitting_coefficient_α_eV_Å": 0, "conduction_spin_splitting_meV": 0, "conduction_spin_splitting_coefficient_α_eV_Å": 0}, "structure": {"cell": {"a": 24.162, "b": 4.412, "c": 10.941, "beta": 106.85}, "sites": [["Ba", "2a", 0, 0, 0], ["Ba", "4i", 0.1721, 0, 0.24], ["Ba", "4i", 0.3654, 0, 0.0988], ["Ba", "4i", 0.4578, 0, 0.6457], ["In", "4i", 0.1716, 0, 0.624], ["Se", "4i", 0.0674, 0, 0.6336], ["Se", "4i", 0.2383, 0, 0.8496], ["Se", "4i", 0.3113, 0, 0.4994], ["F", "4i", 0.064, 0, 0.2604], ["F", "4i", 0.113, 0, 0.9968], ["F", "4i", 0.3835, 0, 0.836], ["F", "4i", 0.4766, 0, 0.1203]], "relaxed_in": "r²SCAN", "starting_structure": "a measured one from the Crystallography Open Database"}, "ground_state": {"method": "r²SCAN", "program": "dft", "energy_above_hull_meV_per_atom": 0, "magnetic_order": "none"}, "notes_on_the_results": {"notes": ["Without the coupling, neither edge is a threefold level that lies clear of the other bands, so no split-off energy is given."]}, "run_times": {"this_property": ["r²SCAN+SOC single point with band energies (23 atoms, 25 k-points, with a search for the band edges over many further k-points): 41 s on 16 vCPUs (AMD EPYC)."]}}